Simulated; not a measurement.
{"what": "The least recoil energy that knocks Br off a surface, as in sputtering and in the ion step of plasma atomic layer etching", "surface": "bare Cu(110), then modified (added Br: 1 in the cell, or 1.4 per nm²)", "kick": "It's given to the Br atom, along the outward normal.", "series": "Other records change the material, its ending, the modifier, its coverage, the kicked atoms or the angle.", "method": "Born–Oppenheimer molecular dynamics in plane-wave PAW DFT, with r²SCAN in VASP, a cutoff of 400 eV and no dipole correction. It has a shifted 2×2 mesh, Gaussian smearing of 0.2 eV, whose free energy it follows, and the PAW files Br and Cu.", "search": "The kicked atoms are given one common velocity, and the rest start still, at 0 K. Velocity Verlet moves them on VASP's forces, with no thermostat and a time step that keeps each move under about 0.1 Å. As bonds stretch, the electrons are solved again from spin-polarised starts, and a lower state is taken. A trial near the threshold then goes back to about where that state became the lower. The energy that it still gains is added to the outward motion of the kicked atoms and their ligands. A trial ends once the leading atom has turned back, or has come clear, with whatever it carries, by 2.5 Å more than the covalent radii's sum and at least 4 Å, or by 0.8 Å less once it's over the whole slab and pulled by under 0.2 eV/Å. One that does neither in 1.6 ps or 700 steps, or that nears the slab's next image, counts as not leaving. One that is clear counts as leaving if it has energy to spare. That is its kinetic energy along the normal, less the binding that remains and the numerical drift of the total energy, of which a hot molecule, or one with atoms that weren't kicked, is charged only its rise's share. The binding comes from the slab and the fragment calculated apart, each neutral and as it stands. Kicks are tried until one that takes it off and one that doesn't lie within 6%. That assumes that a stronger kick never does less, which can fail where the atom runs into others or can take them with it. Where that seemed likely, a weaker kick was tried too.", "limits": "This is one site and one direction, and counts only the first flight. What leaves is taken to be neutral, and the electrons stay in their lowest state that was found. Their total spin is free to change, which a real flight may be too quick for, and would then cost more. There are no vibrations, which would spread the threshold, and no spin–orbit coupling, which would lower it for a heavy open-shell atom. It isn't the ion energy at which sputtering begins, since an ion passes on only part of its energy, and that has to be turned outwards.", "check_against_measurements": "Three thresholds in r²SCAN were checked against electron-beam damage. A threshold's largest part is the energy to free an atom, which was checked by 24 elements' cohesive energies, without zero-point or spin–orbit terms. In r²SCAN those are a mean of 0.36 eV (6%) off, and the differences between elements 0.51 eV (25%), of which 94% have the right sign. The three thresholds meet the marks that were set beforehand, but those differences miss theirs, of 20%, so a comparison between elemental solids is rough. Its bonds to other elements weren't checked.", "slab": "Cu₆₄Br, over 72 Å². The slab was cut from the bulk crystal, with 8 atomic layers. The lowest 3 are held at the bulk's places. The modified layer is the lowest, in r²SCAN+rVV10 in our DFT code, of those that learned potentials proposed after 6,963 trial structures. A plasma leaves a layer that is less ordered, and often thicker. Its lattice is r²SCAN+rVV10's, from our DFT code. Its free atoms were relaxed in r²SCAN in VASP, to a largest force of 0.03 eV/Å.", "threshold_in_r²SCAN": {"eV": 3.72, "between_eV": [3.663, 3.864], "found": "where the spare energy vanishes, by interpolation", "the_Br_leaves_just_above_it_as": "Br", "ratio_to_the_frozen_removal_energy": 1.08}, "doubts": ["Some of these results are doubtful; see the notes after them."], "the_kicked_atoms": {"about": "In r²SCAN, before the kick. Bonds are judged by distance, up to 1.25 times the covalent radii's sum, but none is counted between a compound's cations, and only one for an H on a non-metal. Bader's charges scatter by about 0.1 e between like atoms.", "kicked_mass_Da": 79.9, "depth_of_the_Br_under_the_highest_atom_Å": 0.0, "bonds_to_the_rest_Å": {"Br–Cu": [2.38, 2.38]}, "Bader_charges_e": {"the_kicked_Br": -0.48, "mean_of_the_atoms_that_hold_it": {"Cu": 0.16}}}, "frozen_removal_energy": {"about": "The energy to take the kicked atoms far away with every atom frozen, theirs and the slab's, as single points on the r²SCAN structure. The slab and the free atoms are each neutral, and each the lowest that a few starting spins led to. The other methods start from r²SCAN's electronic states, and only rVV10 has long-range dispersion. Nothing relaxes, so it's more than a desorption energy.", "eV": {"r²SCAN": 3.44, "r²SCAN+rVV10": 3.6, "PBEsol": 3.54, "RPBE": 2.84}, "the_methods": "agree that it costs energy", "spread_eV": 0.76, "spread_%_of_r²SCAN's": 22.1, "moments_in_r²SCAN_μB": {"free Br": 1, "the slab that is left": 0.01}}, "trials_in_r²SCAN": [{"kick_eV": 3.663, "outcome": "Br comes clear, but would fall back", "after_fs": 158, "steps_calculated": 35, "highest_rise_Å": 2.85, "kinetic_energy_along_the_normal_eV": 0.55, "binding_that_remains_eV": 0.56, "spare_eV": -0.06, "gained_by_changes_of_spin_state_eV": 0.01, "drift_of_the_total_energy_%_of_the_kick": 1.4}, {"kick_eV": 3.864, "outcome": "Br leaves", "after_fs": 140, "steps_calculated": 33, "highest_rise_Å": 2.79, "kinetic_energy_along_the_normal_eV": 0.74, "binding_that_remains_eV": 0.58, "spare_eV": 0.15, "gained_by_changes_of_spin_state_eV": 0.02, "drift_of_the_total_energy_%_of_the_kick": 0.3}, {"kick_eV": 5.115, "outcome": "Br leaves", "after_fs": 106, "steps_calculated": 33, "highest_rise_Å": 2.86, "kinetic_energy_along_the_normal_eV": 2.04, "binding_that_remains_eV": 0.57, "spare_eV": 1.48, "gained_by_changes_of_spin_state_eV": 0.02, "drift_of_the_total_energy_%_of_the_kick": -0.2}], "the_slowest_flight_that_left": {"about": "In r²SCAN, after the kick of 3.864 eV. The rise, the kinetic energy and the pull are along the normal, for the centre of mass of the kicked atoms with any ligands that hung on them, less any that have broken away. Their moment is that within the PAW spheres, which hold only part of it.", "columns": ["fs", "rise_Å", "kinetic_energy_eV", "the_cell's_potential_energy_eV", "pull_back_eV_per_Å", "moment_μB"], "rows": [[17.26, 0.51, 3.27, 0.6, 1.77, 0.0], [37.84, 1.04, 2.33, 1.5, 1.68, 0.0], [62.62, 1.57, 1.55, 2.26, 1.25, 0.0], [87.49, 2.02, 1.12, 2.71, 0.77, 0.0], [122.26, 2.55, 0.85, 2.95, 0.44, 0.36]], "hardest_pull_eV_per_Å": 1.81, "at_a_rise_of_Å": 0.6, "as_Br_comes_clear": {"angle_from_the_normal_deg": 0, "kinetic_energy_of_its_sideways_motion_eV": 0.0, "kinetic_energy_of_the_slab_eV": 0.14, "largest_move_of_an_atom_of_the_slab_Å": 0.18}}, "least_energy_of_a_particle_that_could_give_the_kick": {"about": "By the kinematics of one elastic head-on collision, from the r²SCAN threshold. They hold only for one direct hit from behind the atom, as by an electron that has crossed a thin foil, and aren't thresholds for a plasma's ions.", "an_ion_eV": {"He": 20.5, "Ne": 5.78, "Ar": 4.19, "Kr": 3.72, "Xe": 3.96}, "an_electron_keV": 121.0}, "tests_of_the_method": {"The frozen removal energy in r²SCAN on a Γ-centred 3×5 mesh": {"eV": 3.41, "difference_eV": -0.03, "difference_%": -0.9}}, "structure": {"about": "In Å, with atoms counted from 0.", "cell": [[10.07, 0.0, 0.0], [0.0, 7.121, 0.0], [0.0, 0.0, 24.8]], "symbols": ["Cu", "Cu", "Cu", "Cu", "Cu", "Cu", "Cu", "Cu", "Cu", "Cu", "Cu", "Cu", "Cu", "Cu", "Cu", "Cu", "Cu", "Cu", "Cu", "Cu", "Cu", "Cu", "Cu", "Cu", "Cu", "Cu", "Cu", "Cu", "Cu", "Cu", "Cu", "Cu", "Cu", "Cu", "Cu", "Cu", "Cu", "Cu", "Cu", "Cu", "Cu", "Cu", "Cu", "Cu", "Cu", "Cu", "Cu", "Cu", "Cu", "Cu", "Cu", "Cu", "Cu", "Cu", "Cu", "Cu", "Cu", "Cu", "Cu", "Cu", "Cu", "Cu", "Cu", "Cu", "Br"], "positions": [[1.259, 1.78, 2.0], [1.259, 5.34, 2.0], [3.776, 1.78, 2.0], [3.776, 5.34, 2.0], [6.294, 1.78, 2.0], [6.294, 5.34, 2.0], [8.811, 1.78, 2.0], [8.811, 5.34, 2.0], [2.518, 3.56, 3.259], [2.518, 0.0, 3.259], [5.035, 3.56, 3.259], [5.035, 0.0, 3.259], [7.552, 3.56, 3.259], [7.552, 0.0, 3.259], [0.0, 3.56, 3.259], [0.0, 0.0, 3.259], [3.776, 5.34, 4.518], [3.776, 1.78, 4.518], [6.294, 5.34, 4.518], [6.294, 1.78, 4.518], [8.811, 5.34, 4.518], [8.811, 1.78, 4.518], [1.259, 5.34, 4.518], [1.259, 1.78, 4.518], [5.033, 0.0, 5.816], [5.033, 3.56, 5.813], [7.548, 0.0, 5.811], [7.554, 3.56, 5.803], [0.004, 0.0, 5.811], [-0.002, 3.56, 5.803], [2.519, 0.0, 5.815], [2.52, 3.56, 5.813], [6.292, 1.779, 7.092], [6.292, 5.341, 7.092], [8.811, 1.781, 7.094], [8.811, 5.339, 7.094], [1.26, 1.779, 7.092], [1.26, 5.341, 7.092], [3.776, 1.771, 7.094], [3.776, 5.35, 7.094], [7.55, 3.56, 8.36], [7.552, 0.0, 8.364], [0.001, 3.56, 8.36], [0.0, 0.0, 8.364], [2.515, 3.56, 8.366], [2.512, 0.0, 8.401], [5.036, 3.56, 8.366], [5.039, 0.0, 8.401], [8.81, 5.335, 9.673], [8.81, 1.786, 9.673], [1.257, 5.348, 9.679], [1.257, 1.773, 9.678], [3.775, 5.342, 9.658], [3.775, 1.779, 9.658], [6.292, 5.348, 9.678], [6.292, 1.773, 9.678], [-0.02, 0.0, 10.829], [-0.001, 3.56, 10.83], [2.484, 0.0, 10.941], [2.514, 3.56, 10.827], [5.066, 0.0, 10.941], [5.036, 3.56, 10.827], [7.568, 0.0, 10.829], [7.55, 3.56, 10.83], [3.774, 0.0, 12.942]], "held_atoms": [0, 1, 2, 3, 4, 5, 6, 7, 8, 9, 10, 11, 12, 13, 14, 15, 16, 17, 18, 19, 20, 21, 22, 23], "kicked_atoms": [64], "direction_of_the_kick": [0, 0, 1], "moves_of_over_0.2_Å_by_the_end_of_the_trial_at_3.864_eV": {"Br 64": [0.0, 0.0, 2.79]}}, "notes_on_the_results": {"doubts": ["At 3.663 eV much binding remained where the trajectory stopped, 0.56 eV (15% of the kick). That usually means that the fragment still shares charge with the slab, which r²SCAN exaggerates. Any further loss to the slab is neglected."]}, "run_times": ["r²SCAN relaxation in VASP (65 atoms): 1,513 s on 32 vCPUs (AMD EPYC).", "single point in VASP (r²SCAN), 7 runs (64 to 65 atoms): 284 to 1,517 s each on 32 vCPUs (AMD EPYC, Intel Xeon).", "single points of a free atom or molecule in VASP, in several spin states (r²SCAN) (1 atoms): 54 s on 16 vCPUs (AMD EPYC).", "a leg of a r²SCAN trajectory in VASP, 5 runs (65 atoms): 2,932 to 8,536 s each on 32 vCPUs (AMD EPYC, Intel Xeon).", "single points in VASP (r²SCAN, r²SCAN+rVV10, PBEsol, RPBE), 2 runs (64 to 65 atoms): 481 to 528 s each on 32 vCPUs (AMD EPYC).", "single points of a free atom or molecule in VASP, in several spin states (r²SCAN, r²SCAN+rVV10, PBEsol, RPBE) (1 atoms): 83 s on 16 vCPUs (AMD EPYC).", "r²SCAN single point in VASP, with Bader's charges by critic2 (65 atoms): 397 s on 32 vCPUs (AMD EPYC)."]}